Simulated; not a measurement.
{"title": "On β-ZrF₄(100) with one added ZrF₄ unit, Al(CH₃)₃ hands one CH₃ to one Zr atom that has 1 already, and leaves with one of the surface's halogen atoms", "sort": "barrier of a ligand exchange", "process": "A model of a step in thermal atomic layer etching. Materials and reagents are varied systematically, so this pair needn't be a known or workable etch.", "equation": "F* + Al(CH₃)₃ → CH₃* + AlF(CH₃)₂", "notation": "A star marks what is bound to the surface. Each gas is the one written molecule, though some would condense or form dimers, as those of Al and Ga do strongly.", "surface": "β-ZrF₄(100) with one added ZrF₄ unit. The reacting atom is the added Zr. Before any exchange it has 6 F as neighbours, of which 2 F are terminal. Only paths that hand the ligand to that atom were searched. It already carries 1 CH₃ in place of as many of the surface's F, in the lowest form that a search with the potential and DFT's relaxations found.", "series": [{"series": "On fluorides and fluorinated surfaces, Al(CH₃)₃ hands one CH₃ to a metal atom that has 1 already, and leaves with one of the surface's halogen atoms", "what_changes": "the surface", "here": "β-ZrF₄(100) with one added ZrF₄ unit"}, {"series": "On β-ZrF₄(100) with one added ZrF₄ unit, Al(CH₃)₃ hands one CH₃ after another to one Zr atom", "what_changes": "the number that the atom has already", "here": 1}], "method": {"slab": "The slab was cut from the crystal, at r²SCAN+rVV10's lattice, as a stoichiometric and nonpolar one whose ending the learned potential PET-MAD chose. Both its sides were relaxed in r²SCAN+rVV10 before its lowest atoms were held. One formula unit was then put on top, in the lowest place that the potential found, as a model of a rough surface. A search with that potential then led to a lower form of its top, which DFT confirmed and relaxed. For this record DFT relaxed all but the 54 held atoms of the slab's 168 (Zr₃₃CH₃F₁₃₁), in a periodic cell of 12.59 by 12.59 Å at 75° (1.54 nm²) that is 32.5 Å high.", "dft": "Plane-wave PAW DFT, with a cutoff of 570 eV (around which the plane waves fade out), the Γ point alone, Gaussian smearing of 0.02 eV and a dipole correction. Each gas is one molecule in a box, at the same cutoff. Structures were converged on r²SCAN+rVV10's own forces, to 0.03 eV/Å unless a doubt says otherwise, by our optimiser, in which a learned potential only chooses the next point. Each energy is then a single point with a search for lower electronic states, magnetic ones included. The values in HSE06-D3(BJ), rev-vdW-DF2, RPBE and ωB97M-V are such single points on r²SCAN+rVV10's structures, and not those methods' own minima or saddles. RPBE has no dispersion term, so can put a state that dispersion binds, as it does a large adsorbed molecule, far too high.", "search": "Paths were searched with the potential PET-MAD (PET-MAD-S 1.6, learned from r²SCAN without spin), with D3(BJ) added. From 45 choices of reacting atoms it relaxed 409 poses with the bonds half made, tried to climb from 73 of them to saddles, and drove the bonds from 30 other starts, and found 52 paths, repeats included. The choices were of these sorts: Al goes to a terminal F of the same Zr atom; Al goes to a terminal F that isn't bonded to that Zr atom; Al goes to a bridging F of the same Zr atom; Al goes to a bridging F that isn't bonded to that Zr atom. 2 of the lowest paths were then tried in the DFT run that was kept. The record gives one that runs downhill from the gas if there is one, and otherwise the lowest, preferring those without side reactions. Each saddle has a negative curvature in DFT, and was followed down on both sides. A lower path, or another reaction altogether, may exist. Any barrier between the gas and the path's start wasn't searched for in DFT. Where a path's products lie above its saddle, it was ranked mostly by their energy in the potential. The potential also searched for deeper bound states, from about 30 starts in which the ligand had already passed.", "zero_point_terms": "They are harmonic, from the vibrations of 14 atoms at and around the reacting bonds, with all the others held. None is given for a value whose free molecule isn't wholly among those atoms.", "warnings": "The optimiser's points go through the program's interface for dynamics, which can warn of a trajectory's energy whenever the search jumps to an unrelated structure. A real change of electronic state at a given structure shows against its single point, and is then listed as a doubt."}, "known_errors": ["This sort missed our check against the temperatures at which chlorosilanes begin to exchange Cl for F on fluoride powders, which tests only an order. Over 14 cases, the path's highest point over the free reagent in r²SCAN+rVV10 put 16 of 22 like pairs (73%) in the measured order, where the mark was 75% and chance gives 50%. No other reagent or sort of surface was tested. Si(CH₃)₄, which doesn't react, lay above SiCl₄ on 5 of the 5 fluorides that have both values, where the mark was 5 of 6. No single step's measured barrier was found.", "A search with twice the effort and another seed led DFT to a highest saddle or a product over 0.1 eV lower in 8 of 28 repeated cases (by up to 1.19 eV), and to another sort of outcome in 3. On bare oxides alone, it found a lower one in 4 of 7. A finer k-mesh changed 14 cases' energies by 0.003 eV on average (0.4% of their mean size), and by at most 0.01.", "Molecules and crystals passed our check of the changes between like cases, against measured or tabulated enthalpies, which include the vibrations that these energies lack. r²SCAN+rVV10's mean errors, with their shares of the enthalpies' mean size, were 0.17 eV (5%) for 19 sublimations of halides, 0.10 eV (9%) for 13 gaseous dimers and adducts, 0.31 eV (33%) for 9 gas reactions that each exchange two to four F for Cl (half of it from InF₃ alone) and 0.33 eV (35%) for 4 reactions that form gaseous acetylacetonates. In the first two groups its values mostly lie above the enthalpies. On r²SCAN+rVV10's structures the four shares were 4, 8, 50 and 52% in HSE06-D3(BJ); 11, 10, 39 and 46% in rev-vdW-DF2; 43, 42, 41 and 53% in RPBE; 4, 5, 35 and 24% in ωB97M-V.", "Energies are electronic ones, extrapolated to no smearing, with no zero-point, thermal or entropy terms and no spin–orbit coupling. They hold for this slab and coverage, and the slab's size wasn't varied for this case."], "doubts": ["Some of these results are doubtful; see the notes after them."], "reacting_bonds": {"site_and_mechanism": "Al goes to a terminal F of the same Zr atom", "bonds_to_form": ["C174–Zr160", "Al169–F163"], "bonds_to_break": ["Al169–C174"], "bonds_free_to_break_or_stay": ["F163–Zr160"]}, "outcome": "One saddle was found on the path. This path's largest rise is from the path's start to the products apart. Off this path, a larger rise is the leaving molecule's desorption (with any later settling of the surface), after the exchange, from the most strongly bound state that a separate search found.", "values": [{"quantity": "barrier", "definition": "The energy of the saddle less that of the path's start.", "eV": {"r²SCAN+rVV10": 0.63, "HSE06-D3(BJ)": 0.61, "rev-vdW-DF2": 0.54, "RPBE": 0.47, "ωB97M-V": 0.56}, "agreement": "The slab's 4 methods with dispersion span 0.09 eV, or 14% of r²SCAN+rVV10's value.", "zero_point_term_to_add_eV": {"r²SCAN+rVV10": -0.05}}, {"quantity": "saddle's energy from the gas", "definition": "The energy of the saddle less that of the reactants apart. It's negative where the saddle lies below the gas's level.", "eV": {"r²SCAN+rVV10": -0.84, "HSE06-D3(BJ)": -0.82, "rev-vdW-DF2": -0.64, "RPBE": 0.16, "ωB97M-V": -0.87}, "agreement": "The slab's 4 methods with dispersion agree on the sign, and span 0.23 eV, or 27% of r²SCAN+rVV10's value. RPBE, without dispersion, has the opposite sign to r²SCAN+rVV10."}, {"quantity": "reverse barrier", "definition": "The energy of the saddle less that of the path's end.", "eV": {"r²SCAN+rVV10": 0.61, "HSE06-D3(BJ)": 0.57, "rev-vdW-DF2": 0.54, "RPBE": 0.47, "ωB97M-V": 0.58}, "agreement": "The slab's 4 methods with dispersion span 0.07 eV, or 11% of r²SCAN+rVV10's value.", "zero_point_term_to_add_eV": {"r²SCAN+rVV10": -0.01}}, {"quantity": "largest rise", "definition": "Each method's own largest rise from one state to a later one, between the reactants and the products, among the path's states that it calculated. In r²SCAN+rVV10 it's from the path's start to the products apart.", "eV": {"r²SCAN+rVV10": 1.77, "HSE06-D3(BJ)": 1.69, "rev-vdW-DF2": 1.5, "RPBE": 0.75, "ωB97M-V": 1.75}, "agreement": "The slab's 4 methods with dispersion span 0.27 eV, or 15% of r²SCAN+rVV10's value."}, {"quantity": "adsorption energy", "definition": "The energy of the path's start less that of the reactants apart. It's negative where the gas binds. That state is a chemically bound adduct, with Al169–F163 formed. Only places near the reacting sites were searched.", "eV": {"r²SCAN+rVV10": -1.47, "HSE06-D3(BJ)": -1.42, "rev-vdW-DF2": -1.18, "RPBE": -0.31, "ωB97M-V": -1.43}, "agreement": "The slab's 4 methods with dispersion agree on the sign, and span 0.29 eV, or 20% of r²SCAN+rVV10's value. RPBE, without dispersion, has the same sign as r²SCAN+rVV10."}, {"quantity": "reaction energy", "definition": "The energy of the products apart less that of the reactants apart. It's negative where the step releases energy. The surface after was relaxed from this path's end, and may not be in its lowest form.", "eV": {"r²SCAN+rVV10": 0.3, "HSE06-D3(BJ)": 0.27, "rev-vdW-DF2": 0.32, "RPBE": 0.44, "ωB97M-V": 0.31}, "agreement": "The slab's 4 methods with dispersion agree on the sign, and span 0.05 eV, or 17% of r²SCAN+rVV10's value. RPBE, without dispersion, has the same sign as r²SCAN+rVV10."}, {"quantity": "reaction energy before anything leaves", "definition": "The energy of the path's end less that of the reactants apart.", "eV": {"r²SCAN+rVV10": -1.45, "HSE06-D3(BJ)": -1.39, "rev-vdW-DF2": -1.18, "RPBE": -0.31, "ωB97M-V": -1.44}, "agreement": "The slab's 4 methods with dispersion agree on the sign, and span 0.27 eV, or 19% of r²SCAN+rVV10's value. RPBE, without dispersion, has the same sign as r²SCAN+rVV10."}, {"quantity": "desorption energy of what leaves", "definition": "The energy of the products apart less that of the path's end. It includes the surface's relaxation afterwards, and no barrier to it was searched for.", "eV": {"r²SCAN+rVV10": 1.75, "HSE06-D3(BJ)": 1.66, "rev-vdW-DF2": 1.5, "RPBE": 0.75, "ωB97M-V": 1.75}, "agreement": "The slab's 4 methods with dispersion agree on the sign, and span 0.25 eV, or 14% of r²SCAN+rVV10's value. RPBE, without dispersion, has the same sign as r²SCAN+rVV10."}, {"quantity": "reaction energy once the surface has settled", "definition": "The same equation's energy, with the surface after in the lowest form that a separate search found for the ligand on that atom. It was relaxed by DFT, at a cutoff of 570 eV throughout, and no path to it was calculated. This record's doubts don't cover that form. With 2 CH₃, a form with a ligand on a neighbouring atom may lie lower. r²SCAN+rVV10 chose that product, and in rev-vdW-DF2, RPBE and HSE06-D3(BJ) the path's own is lower.", "eV": {"r²SCAN+rVV10": 0.25, "rev-vdW-DF2": 0.4, "RPBE": 0.93, "HSE06-D3(BJ)": 0.41, "ωB97M-V": 0.23}, "agreement": "The slab's 4 methods with dispersion agree on the sign, and span 0.18 eV, or 72% of r²SCAN+rVV10's value. RPBE, without dispersion, has the same sign as r²SCAN+rVV10."}, {"quantity": "energy of the deepest bound state that a separate search found", "definition": "From the reactants apart. The potential proposed it, and DFT relaxed it. The way into it wasn't calculated. In it the exchange is done, and the molecule that is to leave is still adsorbed. It has the bonds Zr24–F144 2.10, F144–Al169 1.81, Zr160–C174 2.20, F163–Al169 1.81, Al169–C170 1.94 and Al169–C178 1.93 Å. C165 has moved 2.5 Å.", "eV": {"r²SCAN+rVV10": -2.0, "HSE06-D3(BJ)": -1.87, "rev-vdW-DF2": -1.52, "RPBE": -0.14, "ωB97M-V": -1.96}, "agreement": "The slab's 4 methods with dispersion agree on the sign, and span 0.48 eV, or 24% of r²SCAN+rVV10's value. RPBE, without dispersion, has the same sign as r²SCAN+rVV10."}, {"quantity": "rise from that state", "definition": "The energy of the leaving gas and the surface after the step, less that state's. It is the leaving molecule's desorption (with any later settling of the surface), after the exchange, from the most strongly bound state that a separate search found. It matters only if the molecule reaches that state. The other values count from the path's own states.", "eV": {"r²SCAN+rVV10": 2.3, "HSE06-D3(BJ)": 2.14, "rev-vdW-DF2": 1.84, "RPBE": 0.59, "ωB97M-V": 2.27}, "agreement": "The slab's 4 methods with dispersion span 0.46 eV, or 20% of r²SCAN+rVV10's value."}], "notes": ["The potential also found a route to the products apart with no saddle, whose top it puts at -0.3 eV, so the gas may be able to leave without crossing this one.", "The bond Al169–F163 is already made at the path's start, so the reagent is chemically bound there, and any barrier to that bond's forming is unknown.", "The first search's path had its top at -0.79 eV from the reactants apart in r²SCAN+rVV10, and a saddle at which none of the step's bonds was clearly changing. So the search was repeated from another seed. This record gives the second path. The first's reaction energy is +0.30 eV.", "No rate is given, since the barrier or the vibrations that were calculated don't support one."], "states": {"about": "All of these are r²SCAN+rVV10's, unless a key names another method. An atom's number is its place in the cell, and a bonded neighbour is any atom within about 1.3 times the sum of the covalent radii, which at a saddle can be a mere contact. Energies count from the surface before the step, with any arriving gas far away. An imaginary wavenumber is from DFT's curvature along a direction that the optimiser's model gave, so its size is a lower limit. Stiff vibrations are the harmonic ones above 1300 cm⁻¹, of the atoms around the reacting bonds alone. A slab's gap and edges are those of the whole thin slab at its k-points, surface states and underside included, so they aren't the material's own. Where a molecule has no bound empty level, its LUMO is a state of its box. The dipole is the whole cell's, and is positive where its positive end is on top.", "in_order": [{"state": "the surface before the step", "is": "a minimum", "lengths_Å": {"F163–Zr160": 1.89}, "bonded_neighbours_Å": {"Zr160": "F163 1.89, F145 2.06, F164 2.13, F161 2.17, F162 2.21, C165 2.18", "F163": "Zr160 1.89"}, "bader_charges_e": {"Zr160": 2.68, "F163": -0.67}, "gap_eV": {"r²SCAN+rVV10": 2.28, "HSE06-D3(BJ)": 3.29}, "band_edges_from_the_vacuum_eV": {"r²SCAN+rVV10": {"highest_filled": -7.38, "lowest_empty": -5.1}, "HSE06-D3(BJ)": {"highest_filled": -8.06, "lowest_empty": -4.76}}, "dipole_e_Å": 0.15}, {"state": "the arriving gas", "is": "a molecule of AlC₃H₉", "lengths_Å": {"Al169–C174": 1.95}, "stiff_vibrations_per_cm": [1442, 1447, 3005, 3070, 3099], "bonded_neighbours_Å": {"Al169": "C170 1.95, C174 1.95, C178 1.95", "C174": "H176 1.09, H175 1.09, H177 1.10, Al169 1.95"}, "bader_charges_e": {"Al169": 2.35, "C174": -0.75}, "homo_lumo_gap_eV": {"r²SCAN+rVV10": 5.76, "HSE06-D3(BJ)": 6.42}}, {"state": "the path's start", "is": "a minimum", "energy_eV": -1.47, "lengths_Å": {"C174–Zr160": 2.41, "Al169–F163": 1.82, "Al169–C174": 2.13, "F163–Zr160": 2.08}, "stiff_vibrations_per_cm": [1431, 1438, 2963, 3003, 3108], "bonded_neighbours_Å": {"Zr160": "F145 2.06, F163 2.08, F161 2.12, F164 2.15, F162 2.36, C165 2.19, C174 2.41", "F163": "Al169 1.82, Zr160 2.08", "Al169": "F163 1.82, C170 1.95, C178 1.95, C174 2.13", "C174": "H175 1.09, H176 1.10, H177 1.10, Al169 2.13, Zr160 2.41"}, "bader_charges_e": {"Zr160": 2.62, "F163": -0.83, "Al169": 2.43, "C174": -0.76, "sum over the atoms from the gas": 0.24}, "gap_eV": {"r²SCAN+rVV10": 1.89, "HSE06-D3(BJ)": 2.87}, "dipole_e_Å": 0.4}, {"state": "the saddle", "is": "a saddle", "energy_eV": -0.84, "lengths_Å": {"C174–Zr160": 2.24, "Al169–F163": 1.72, "Al169–C174": 3.5, "F163–Zr160": 2.19}, "angles_deg": {"Al169–C174–Zr160": 76, "F163–Zr160–C174": 86, "C174–Al169–F163": 59, "Zr160–F163–Al169": 139}, "imaginary_wavenumber_per_cm": 42, "stiff_vibrations_per_cm": [1407, 1418, 2963, 3033, 3087], "bonded_neighbours_Å": {"Zr160": "F145 2.07, F161 2.17, F163 2.19, F164 2.21, F162 2.39, C165 2.21, C174 2.24", "F163": "Al169 1.72, Zr160 2.19", "Al169": "F163 1.72, C178 1.92, C170 1.93", "C174": "H175 1.09, H177 1.10, H176 1.10, Zr160 2.24"}, "bader_charges_e": {"Zr160": 2.56, "F163": -0.87, "Al169": 2.4, "C174": -0.47}, "gap_eV": {"r²SCAN+rVV10": 2.08, "HSE06-D3(BJ)": 3.06}, "dipole_e_Å": 0.77}, {"state": "the path's end", "is": "a minimum", "energy_eV": -1.45, "lengths_Å": {"C174–Zr160": 2.21, "Al169–F163": 1.79, "Al169–C174": 4.59, "F163–Zr160": 2.15}, "stiff_vibrations_per_cm": [1407, 1415, 2992, 3066, 3109], "bonded_neighbours_Å": {"Zr160": "F145 2.13, F163 2.15, F161 2.22, F164 2.25, F162 2.45, C165 2.19, C174 2.21", "F163": "Al169 1.79, Zr160 2.15", "Al169": "F163 1.79, F149 1.89, C170 1.94, C178 1.94", "C174": "H175 1.09, H176 1.10, H177 1.10, Zr160 2.21"}, "bader_charges_e": {"Zr160": 2.55, "F163": -0.85, "Al169": 2.46, "C174": -0.48}, "gap_eV": {"r²SCAN+rVV10": 1.65, "HSE06-D3(BJ)": 2.64}, "dipole_e_Å": 0.26, "other_bonds_since_the_reactants": "F149–Al169 formed"}, {"state": "the surface after the step", "is": "a minimum", "lengths_Å": {"C174–Zr160": 2.2}, "stiff_vibrations_per_cm": [1411, 1415, 2990, 3080, 3089], "bonded_neighbours_Å": {"Zr160": "F145 2.07, F161 2.16, F164 2.17, F162 2.19, C165 2.20, C174 2.20", "C174": "H176 1.09, H177 1.09, H175 1.10, Zr160 2.20"}, "bader_charges_e": {"Zr160": 2.5, "C174": -0.47}, "gap_eV": {"r²SCAN+rVV10": 1.94, "HSE06-D3(BJ)": 2.93}, "band_edges_from_the_vacuum_eV": {"r²SCAN+rVV10": {"highest_filled": -6.91, "lowest_empty": -4.97}, "HSE06-D3(BJ)": {"highest_filled": -7.56, "lowest_empty": -4.63}}, "dipole_e_Å": 0.27}, {"state": "the leaving gas", "is": "a molecule of AlC₂H₆F", "lengths_Å": {"Al169–F163": 1.66}, "bonded_neighbours_Å": {"F163": "Al169 1.66", "Al169": "F163 1.66, C178 1.94, C170 1.94"}, "bader_charges_e": {"F163": -0.89, "Al169": 2.41}, "homo_lumo_gap_eV": {"r²SCAN+rVV10": 6.15, "HSE06-D3(BJ)": 6.69}}]}, "structures": {"about": "Positions in Å of the reacting groups and the atoms that hold them, with the vacuum along +z. The minima and saddles are r²SCAN+rVV10's. The slab is periodic in its plane, so two bonded atoms may be printed a cell apart.", "the path's start": "F145 10.83 7.71 18.63; F149 7.50 13.26 18.92; Zr160 9.57 8.76 19.87; F161 8.04 9.65 18.71; F162 10.74 10.50 18.78; F163 9.15 10.52 20.90; F164 8.40 7.14 19.08; C165 8.85 7.76 21.68; Al169 10.68 10.77 21.87; C170 10.24 10.68 23.76; H171 9.48 11.42 24.02; H172 9.88 9.71 24.12; H173 11.12 10.93 24.37; C174 11.60 9.00 21.14; H175 12.38 9.21 20.41; H176 12.08 9.10 22.13; H177 11.45 7.91 21.14; C178 11.69 12.26 21.11; H179 11.10 12.81 20.37; H180 12.00 12.98 21.86; H181 12.60 11.92 20.60", "the saddle": "F145 10.79 7.65 18.60; F149 7.63 13.27 18.95; Zr160 9.57 8.76 19.87; F161 8.10 9.59 18.50; F162 10.71 10.56 18.78; F163 8.85 10.66 20.67; F164 8.36 7.04 19.19; C165 8.67 7.99 21.73; Al169 9.44 11.98 21.60; C170 8.53 12.12 23.29; H171 7.69 12.82 23.22; H172 8.12 11.16 23.62; H173 9.18 12.50 24.08; C174 11.38 9.10 21.15; H175 12.23 9.49 20.58; H176 11.23 9.73 22.04; H177 11.66 8.11 21.53; C178 10.82 13.02 20.76; H179 10.48 13.45 19.82; H180 11.16 13.86 21.38; H181 11.70 12.41 20.54", "the path's end": "F145 10.74 7.72 18.55; F149 7.71 13.11 19.05; Zr160 9.54 8.85 19.90; F161 8.14 9.53 18.32; F162 10.78 10.63 18.77; F163 8.76 10.79 20.43; F164 8.35 7.06 19.22; C165 8.57 8.16 21.75; Al169 8.40 12.52 20.71; C170 6.82 12.60 21.83; H171 6.44 13.61 21.92; H172 6.02 11.97 21.43; H173 7.02 12.24 22.84; C174 11.39 9.05 21.09; H175 12.26 9.34 20.49; H176 11.25 9.80 21.88; H177 11.61 8.09 21.57; C178 10.09 13.45 20.82; H179 10.64 13.46 19.87; H180 9.97 14.50 21.11; H181 10.76 12.99 21.55", "the deeper bound state": "Zr23 11.18 11.23 17.09; Zr24 13.91 15.78 17.91; F144 12.50 14.89 19.19; F145 10.78 7.45 18.53; Zr160 9.52 8.69 19.70; F161 7.85 9.80 18.81; F162 10.35 10.39 18.83; F163 11.74 12.47 18.67; F164 8.34 6.97 19.23; C165 8.27 8.69 21.52; Al169 11.72 13.56 20.12; C170 13.02 12.90 21.41; H171 12.86 13.36 22.39; H172 12.95 11.82 21.55; H173 14.06 13.11 21.12; C174 11.18 8.85 21.13; H175 12.12 9.02 20.59; H176 11.04 9.66 21.86; H177 11.27 7.91 21.69; C178 9.87 13.98 20.45; H179 9.38 14.47 19.60; H180 9.28 13.08 20.67; H181 9.74 14.66 21.29"}, "notes_on_the_results": {"doubts": ["At the saddle none of the step's own bonds is clearly forming or breaking: each is either well beyond a bond's length or little changed by the unstable mode, in which H172 moves most. So it's either a very loose saddle or that of another motion on the way, such as a group's turning. Values that rest on it are this path's, and a better path may lie lower."]}, "run_times": ["search for low forms with the learned potential PET-MAD and D3(BJ), 2 runs (168 to 171 atoms): 2,890 to 3,595 s each on 16 vCPUs (AMD EPYC).", "r²SCAN+rVV10 relaxation, with the learned potential PET-MAD choosing the steps, 21 runs (165 to 181 atoms): 77 to 923 s each on 16 vCPUs (AMD EPYC, AMD EPYC 9755, Intel Xeon, Intel Xeon 6975P-C, Intel Xeon Platinum 8259CL, Intel Xeon Platinum 8375C).", "r²SCAN+rVV10 single point, with a search for lower electronic states, 28 runs (165 to 181 atoms): 182 to 690 s each on 16 vCPUs (AMD EPYC, AMD EPYC 9755, Intel Xeon, Intel Xeon 6975P-C, Intel Xeon Platinum 8259CL).", "search for a molecule's low forms with the learned potential OrbMol-v2, 2 runs (10 to 13 atoms): 18 s each on 8 vCPUs (AMD EPYC).", "search for the step's paths with the learned potential PET-MAD and D3(BJ), 2 runs (181 atoms): 13,207 to 22,674 s each on 16 vCPUs (AMD EPYC).", "r²SCAN+rVV10 relaxation of a molecule in the DFT code, with the learned potential PET-MAD choosing the steps, 4 runs (10 to 13 atoms): 21 to 50 s each on 8 vCPUs (AMD EPYC, AMD EPYC 9755, Intel Xeon).", "r²SCAN+rVV10 single point of a molecule in the DFT code, with a search for lower electronic states, 6 runs (10 to 13 atoms): 26 to 79 s each on 8 vCPUs (AMD EPYC, AMD EPYC 9755, Intel Xeon).", "r²SCAN+rVV10 search for saddles and their ends in the DFT code, with the learned potential PET-MAD choosing the steps, 2 runs (181 atoms): 5,072 to 5,183 s each on 16 vCPUs (AMD EPYC, Intel Xeon 6975P-C).", "rev-vdW-DF2 single point of a molecule in the DFT code, with a search for lower electronic states, 5 runs (10 to 13 atoms): 19 to 33 s each on 8 vCPUs (AMD EPYC, AMD EPYC 9755).", "RPBE single point of a molecule in the DFT code, with a search for lower electronic states, 5 runs (10 to 13 atoms): 11 to 23 s each on 8 vCPUs (AMD EPYC, AMD EPYC 9755, Intel Xeon).", "HSE06-D3(BJ) single point of a molecule in the DFT code, with a search for lower electronic states, 5 runs (10 to 13 atoms): 29 to 46 s each on 8 vCPUs (AMD EPYC, AMD EPYC 9755, Intel Xeon).", "ωB97M-V single point of a molecule in the DFT code, with a search for lower electronic states, 3 runs (10 to 13 atoms): 66 to 118 s each on 8 vCPUs (AMD EPYC, AMD EPYC 9755).", "rev-vdW-DF2 single point, with a search for lower electronic states, 5 runs (165 to 181 atoms): 112 to 225 s each on 16 vCPUs (AMD EPYC, Intel Xeon 6975P-C).", "RPBE single point, with a search for lower electronic states, 5 runs (165 to 181 atoms): 90 to 147 s each on 16 vCPUs (AMD EPYC, Intel Xeon, Intel Xeon 6975P-C).", "HSE06-D3(BJ) single point, with a search for lower electronic states, 2 runs (168 to 181 atoms): 33 to 34 s each on one H100.", "ωB97M-V single point, with a search for lower electronic states, 2 runs (168 to 181 atoms): 83 to 86 s each on one H100.", "rev-vdW-DF2 single points on 4 structures in the DFT code, with a search for lower electronic states, 2 runs (181 atoms): 695 to 919 s each on 16 vCPUs (AMD EPYC 9755, Intel Xeon).", "RPBE single points on 4 structures in the DFT code, with a search for lower electronic states, 2 runs (181 atoms): 567 to 591 s each on 16 vCPUs (Intel Xeon, Intel Xeon 6975P-C).", "HSE06-D3(BJ) single points on 4 structures in the DFT code, with a search for lower electronic states, 2 runs (181 atoms): 116 to 135 s each on one H100.", "ωB97M-V single points on 4 structures in the DFT code, with a search for lower electronic states, 2 runs (181 atoms): 345 to 348 s each on one H100.", "r²SCAN+rVV10 force constants by finite differences in the DFT code, 10 runs (168 to 181 atoms): 1,058 to 4,265 s each on 16 vCPUs (AMD EPYC 9755, Intel Xeon, Intel Xeon 6975P-C).", "r²SCAN+rVV10 force constants by finite differences in the DFT code, 4 runs (10 to 13 atoms): 102 to 324 s each on 8 vCPUs (AMD EPYC, AMD EPYC 9755).", "search for bound states with the learned potential PET-MAD and D3(BJ) (181 atoms): 638 s on 16 vCPUs (Intel Xeon).", "HSE06-D3(BJ) single point, with a search for lower electronic states, 3 runs (165 to 171 atoms): 27 to 30 s each on one H200.", "ωB97M-V single point, with a search for lower electronic states, 3 runs (165 to 171 atoms): 74 to 82 s each on one H200.", "r²SCAN+rVV10 relaxation of a molecule in the DFT code, with the learned potential OrbMol-v2 choosing the steps, 2 runs (10 to 13 atoms): 20 to 28 s each on 16 vCPUs (AMD EPYC).", "a run of the DFT code that needed more memory, 2 runs (10 to 13 atoms): 31 to 49 s each on 8 vCPUs (AMD EPYC).", "ωB97M-V single point of a molecule in the DFT code, with a search for lower electronic states, 2 runs (10 to 13 atoms): 19 s each on one H200."]}